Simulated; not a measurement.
{"formula": "K3Sr(PO4)2", "space_group": "C2/m", "property": "magnetic ground state among collinear orders", "method": {"name": "r²SCAN", "program": "dft", "known_error": "On insulators without a U in our tests, it told rightly whether a magnet has a net moment or is an antiferromagnet in 124 of 135, missed measured ordered moments by 0.4 μB on average, and gave an order to 9 of 22 that really have none. Its competing phases and elements may have used any of our builds. Put on one zero, their energies agreed within 0.13 meV per atom in nine of ten, but about one magnetic run in fifty ended in another state."}, "notes": ["The moments are spins alone, and a site's is that within a sphere whose radius is about 0.4 of its atom's shortest bond.", "A label such as O2 counts that element's sites, in the structure's order.", "Where the moments lie on non-metals, the gap in r²SCAN can be far narrower than a hybrid functional's."], "caution": "Some of these results are doubtful; see the notes after them.", "values": {"magnetic_order": "antiferromagnetic", "kind_of_order_is_decided_in_this_method": false, "net_moment_μB_per_formula_unit": 0.0, "site_moments_μB": {"O2": [0.31, -0.31], "O1": [0.07, -0.07]}, "list_of_orders_from_another_structure_or_filling": [{"order": "parallel spins (0.2 μB on O)", "energy_meV_per_magnetic_atom": 0}, {"order": "spins opposed in none of the O–O pairs at 3.41 Å and all at 7.60 Å (0.2 μB on O)", "energy_meV_per_magnetic_atom": 3.7}, {"order": "spins opposed in 1/3 of the O–O pairs at 3.41 Å and all at 7.60 Å (0.2 μB on O)", "energy_meV_per_magnetic_atom": 4.1}, {"order": "spins opposed in 1/3 of the O–O pairs at 3.41 Å and none at 7.60 Å (0.2 μB on O)", "energy_meV_per_magnetic_atom": 5.8}, {"order": "the ground state's order (spins opposed in 2/3 of the O–O pairs at 3.41 Å and all at 7.60 Å)", "energy_meV_per_magnetic_atom": 6.5}, {"order": "spins opposed in all of the O–O pairs at 3.41 Å and all at 7.60 Å (0.2 μB on O)", "energy_meV_per_magnetic_atom": 32}]}, "structure": {"cell": {"a": 10.132, "b": 5.82, "c": 7.472, "beta": 96.3}, "sites": [["K", "2a", 0, 0, 0], ["K", "4i", 0.3306, 0, 0.3064], ["Sr", "2c", 0, 0, 0.5], ["P", "4i", 0.345, 0, 0.7663], ["O", "4i", 0.1923, 0, 0.7358], ["O", "4i", 0.3807, 0, 0.9747], ["O", "8j", 0.0991, 0.2842, 0.3169]], "relaxed_in": "r²SCAN", "starting_structure": "a calculated one from the Alexandria database"}, "ground_state": {"method": "r²SCAN", "program": "dft", "energy_above_hull_meV_per_atom": 69}, "notes_on_the_results": {"notes": ["By their coarse meshes of k-points, the list's energies can be several meV off.", "The runs in the list of orders had another structure, spin state or filling of the orbitals than the ground state, so their energies don't measure the coupling of its spins.", "The crystal's relaxation began in space group P-3m1 with 14 atoms in the primitive cell, and didn't keep that symmetry.", "The magnetic order is undecided, since the lowest states are too close to rank with confidence. One of them has a net moment of 1.0 μB per formula unit, and the values are for another. Spins are parallel out to 2.41 Å, and opposed in all of the O2–O2 pairs at 3.98 Å.", "This is the lowest state found from ten collinear starts. The list's distances and energies, per magnetic atom, are from rougher runs with fewer k-points, on the structure to which parallel spins first relaxed. With the two compared states relaxed and with the full k-points, this state lies 0.1 meV per magnetic atom below parallel spins. The gap depends on the order: in r²SCAN and on the same k-points, another state, with a net moment of 1.0 μB per formula unit, has a gap that is 0.12 eV narrower. The list leaves out further states, from +7.9 up. The atoms that count as magnetic here are 1/4 of the O.", "Parallel spins gain 104 meV per magnetic atom by a distortion that changes the crystal's symmetry, to which an opposed order led, and the comparison allows for that."]}}